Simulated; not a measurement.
{"material": "Cd(0001) on V-ended V₃Si(111) (A15 structure)", "family": "metal films on silicides and a germanide", "design": {"metal": "Cd(0001)", "substrate": "V3Si(111):V"}, "interface": "Cd(0001) on V-ended V₃Si(111) (A15 structure)", "metal_structure": "hcp", "model": "A clean film on a clean face, at 0 K. It is strained to a common cell with at least six of its atoms to a layer, and never to a smaller one or a multiple of that, even where the two lattices match, so it usually meets the face at many different sites. The work of adhesion is the work to part them, or twice the metal's surface energy if that is less. The contact angle follows from it by the Young–Dupré equation.", "method": "r²SCAN+rVV10 with PAW at 450 eV, in the DFT code. The learned potential PET-MAD searched for the face's reconstruction and the film's placing, and DFT relaxed the lowest that it found, with the ceramic's lower half held and the film's outer layers rigid. There is no dipole correction. Each material's crystal and surface energy, and an insulator's band edges, were calculated once beforehand, and aren't among this design's timed runs.", "check_against_measurements": {"summary": "No measurement of wetting was found for these crystals, so the values are unchecked. On insulating oxides and halides, the same method's changes were 0.73 J/m² off, against 0.84 for predicting none.", "properties": {}}, "warnings": ["This face's ending names its highest atoms, or an ionic crystal's highest cation, which needn't make up its whole outer plane."], "caution": "Some of these results are doubtful; see the notes after them.", "work_of_adhesion_J_per_m2": 0.92, "work_to_part_J_per_m2": 2.31, "work_to_part_before_sides_relax_J_per_m2": 2.97, "work_to_part_by_PET_MAD_J_per_m2": 2.02, "given_back_as_sides_relax_J_per_m2": {"film": 0.55, "ceramic": 0.11}, "contact_angle_degrees": 0, "metal_surface_energy_J_per_m2": 0.46, "ceramic_surface_energy_mean_of_both_faces_J_per_m2": 2.97, "first_layer_above_highest_ceramic_atom_angstrom": 2.01, "first_layer_to_nearest_ceramic_atom": {"Cd–V": {"least_angstrom": 2.73, "mean_angstrom": 2.88, "film_atoms": 16, "film_atoms_near_the_least": 14, "near_means_within_angstrom": 0.35}, "Cd–Si": {"least_angstrom": 3.07, "mean_angstrom": 3.81, "film_atoms": 16, "film_atoms_near_the_least": 6, "near_means_within_angstrom": 0.35}}, "in_the_top_angstrom_of_a_cell_of_the_bare_face": "3 V and 1 Si", "area_angstrom2": 113.2, "film_principal_strains": [-0.0371, -0.0371], "angle_as_laid_between_film_shortest_in_plane_bond_and_face_shortest_repeat_degrees": 30.0, "k_mesh": [3, 3, 1], "crystals": ["V₃Si is indexed in Pm-3n, with a = 4.668 Å, as DFT relaxed it. It started from the Crystallography Open Database's entry 2300555, which PET-MAD relaxed first."], "structure_relaxed_by_PET_MAD": {"cell_angstrom": [[0.0, 11.435, 0.0], [-9.903, -5.718, 0.0], [0.0, 0.0, 32.159]], "elements": ["V", "V", "V", "V", "V", "V", "V", "V", "V", "Si", "Si", "Si", "V", "V", "V", "V", "V", "V", "V", "V", "V", "Si", "Si", "Si", "V", "V", "V", "V", "V", "V", "V", "V", "V", "Si", "Si", "Si", "V", "V", "V", "V", "V", "V", "V", "V", "V", "Si", "Si", "Si", "V", "V", "V", "V", "V", "V", "V", "V", "V", "Si", "Si", "Si", "V", "V", "V", "V", "V", "V", "V", "V", "V", "Si", "Si", "Si", "V", "V", "V", "V", "V", "V", "V", "V", "V", "Si", "Si", "Si", "V", "V", "V", "V", "V", "V", "V", "V", "V", "Si", "Si", "Si", "Cd", "Cd", "Cd", "Cd", "Cd", "Cd", "Cd", "Cd", "Cd", "Cd", "Cd", "Cd", "Cd", "Cd", "Cd", "Cd", "Cd", "Cd", "Cd", "Cd", "Cd", "Cd", "Cd", "Cd", "Cd", "Cd", "Cd", "Cd", "Cd", "Cd", "Cd", "Cd", "Cd", "Cd", "Cd", "Cd", "Cd", "Cd", "Cd", "Cd", "Cd", "Cd", "Cd", "Cd", "Cd", "Cd", "Cd", "Cd", "Cd", "Cd", "Cd", "Cd", "Cd", "Cd", "Cd", "Cd", "Cd", "Cd", "Cd", "Cd", "Cd", "Cd", "Cd", "Cd"], "positions_angstrom": [[-2.726, 8.113, 15.409], [-6.019, 2.32, 15.389], [-9.349, -3.316, 15.367], [-4.856, -1.601, 15.312], [-8.074, 4.035, 15.518], [-1.574, 4.044, 15.38], [-2.282, -0.631, 15.297], [-5.611, 4.932, 15.528], [-8.964, -0.684, 15.363], [-6.631, 0.008, 14.553], [-9.841, 5.723, 14.596], [-3.321, 5.725, 14.616], [-0.882, 9.012, 14.13], [-4.189, 3.312, 14.11], [-7.484, -2.442, 14.142], [-8.282, 1.986, 14.17], [-1.649, 1.97, 14.136], [-4.938, 7.715, 14.087], [-0.764, 6.165, 14.124], [-4.076, 0.456, 14.102], [-7.309, 6.178, 14.158], [-3.29, 9.537, 13.353], [-6.608, 3.819, 13.422], [-9.911, -1.903, 13.359], [-5.788, -1.461, 12.725], [-9.07, 4.256, 12.75], [-2.487, 4.267, 12.741], [-1.653, 0.028, 12.74], [-4.975, 5.732, 12.756], [-8.288, 0.03, 12.724], [-2.448, 7.154, 12.752], [-5.754, 1.455, 12.719], [-9.032, -4.276, 12.743], [-9.907, 1.91, 12.083], [-3.295, 1.911, 12.075], [-6.599, 7.619, 12.078], [-4.124, -0.451, 11.374], [-7.414, 5.252, 11.406], [-0.826, 5.262, 11.382], [-1.63, 9.52, 11.38], [-4.947, 3.803, 11.396], [-8.24, -1.918, 11.383], [-4.14, 8.094, 11.384], [-7.446, 2.388, 11.4], [-0.835, 2.376, 11.384], [-6.607, 0.003, 10.706], [0.008, -0.001, 10.714], [-3.307, 5.719, 10.713], [-9.078, 0.476, 10.025], [-2.476, 0.476, 10.025], [-5.777, 6.194, 10.025], [-1.65, 7.624, 10.025], [-4.952, 1.906, 10.025], [-8.253, -3.812, 10.025], [-9.078, 3.335, 10.025], [-2.476, 3.335, 10.025], [-5.777, -2.382, 10.025], [-3.301, -1.906, 9.377], [-6.602, 3.812, 9.377], [-0.0, 3.812, 9.377], [-4.148, 7.191, 8.697], [-7.45, 1.474, 8.697], [-0.848, 1.474, 8.697], [-4.902, -0.002, 8.696], [-8.204, 5.715, 8.696], [-1.602, 5.715, 8.696], [-0.852, 9.965, 8.696], [-4.154, 4.247, 8.696], [-7.455, -1.47, 8.696], [0.0, 7.624, 8.047], [-3.301, 1.906, 8.047], [-6.602, -3.812, 8.047], [-2.395, 8.101, 7.311], [-5.696, 2.384, 7.311], [-8.997, -3.334, 7.311], [-4.992, -1.976, 7.311], [-8.293, 3.741, 7.311], [-1.69, 3.741, 7.311], [-2.518, -0.406, 7.31], [-5.819, 5.311, 7.31], [-9.12, -0.406, 7.31], [-6.602, 0.0, 6.842], [-0.0, 0.0, 6.842], [-3.302, 5.718, 6.842], [-0.715, 9.152, 6.089], [-4.016, 3.434, 6.089], [-7.317, -2.283, 6.089], [-8.223, 1.762, 6.089], [-1.621, 1.762, 6.089], [-4.922, 7.479, 6.089], [-0.966, 6.241, 6.088], [-4.267, 0.524, 6.088], [-7.568, 6.241, 6.088], [-3.302, -1.906, 5.5], [-6.603, 3.812, 5.5], [-0.001, 3.812, 5.5], [-13.222, 7.628, 16.484], [-5.486, 11.652, 17.452], [-13.171, 4.245, 17.766], [-7.242, 9.39, 17.102], [-5.053, 7.536, 16.881], [-12.793, 1.586, 18.749], [-10.091, 9.276, 17.926], [-7.77, 6.5, 17.021], [-5.677, 5.691, 18.814], [-13.074, 10.206, 17.801], [-10.755, 6.422, 17.435], [-8.321, 4.182, 18.627], [-5.643, 14.377, 18.173], [-10.51, 3.426, 17.019], [-8.158, 12.97, 17.139], [-10.842, 11.994, 17.019], [-4.761, 12.693, 20.97], [-7.3, 11.339, 19.834], [-4.778, 9.907, 20.388], [-9.527, 9.937, 21.099], [-7.179, 8.407, 19.985], [-4.782, 7.144, 21.238], [-12.13, 8.489, 20.474], [-9.661, 7.035, 20.158], [-7.322, 5.717, 21.247], [-4.718, 15.557, 21.055], [-12.162, 5.616, 20.175], [-9.752, 4.213, 21.192], [-7.331, 14.015, 21.064], [-12.145, 2.836, 21.27], [-9.807, 12.853, 19.799], [-12.048, 11.312, 21.055], [-13.022, 7.096, 23.873], [-5.594, 11.384, 23.873], [-13.022, 4.237, 23.873], [-8.07, 9.954, 23.873], [-5.594, 8.525, 23.873], [-13.022, 1.378, 23.873], [-10.546, 8.525, 23.873], [-8.07, 7.096, 23.873], [-5.594, 5.666, 23.873], [-13.022, 9.954, 23.873], [-10.546, 5.666, 23.873], [-8.07, 4.237, 23.873], [-5.594, 14.243, 23.873], [-10.546, 2.807, 23.873], [-8.07, 12.813, 23.873], [-10.546, 11.384, 23.873], [-4.769, 12.813, 26.659], [-7.245, 11.384, 26.659], [-4.769, 9.954, 26.659], [-9.721, 9.954, 26.659], [-7.245, 8.525, 26.659], [-4.769, 7.096, 26.659], [-12.196, 8.525, 26.659], [-9.721, 7.096, 26.659], [-7.245, 5.666, 26.659], [-4.769, 15.672, 26.659], [-12.196, 5.666, 26.659], [-9.721, 4.237, 26.659], [-7.245, 14.243, 26.659], [-12.196, 2.807, 26.659], [-9.721, 12.813, 26.659], [-12.196, 11.384, 26.659]]}, "structure_relaxed_by_DFT": {"cell_angstrom": [[0.0, 11.435, 0.0], [-9.903, -5.718, 0.0], [0.0, 0.0, 32.159]], "elements": ["V", "V", "V", "V", "V", "V", "V", "V", "V", "Si", "Si", "Si", "V", "V", "V", "V", "V", "V", "V", "V", "V", "Si", "Si", "Si", "V", "V", "V", "V", "V", "V", "V", "V", "V", "Si", "Si", "Si", "V", "V", "V", "V", "V", "V", "V", "V", "V", "Si", "Si", "Si", "V", "V", "V", "V", "V", "V", "V", "V", "V", "Si", "Si", "Si", "V", "V", "V", "V", "V", "V", "V", "V", "V", "Si", "Si", "Si", "V", "V", "V", "V", "V", "V", "V", "V", "V", "Si", "Si", "Si", "V", "V", "V", "V", "V", "V", "V", "V", "V", "Si", "Si", "Si", "Cd", "Cd", "Cd", "Cd", "Cd", "Cd", "Cd", "Cd", "Cd", "Cd", "Cd", "Cd", "Cd", "Cd", "Cd", "Cd", "Cd", "Cd", "Cd", "Cd", "Cd", "Cd", "Cd", "Cd", "Cd", "Cd", "Cd", "Cd", "Cd", "Cd", "Cd", "Cd", "Cd", "Cd", "Cd", "Cd", "Cd", "Cd", "Cd", "Cd", "Cd", "Cd", "Cd", "Cd", "Cd", "Cd", "Cd", "Cd", "Cd", "Cd", "Cd", "Cd", "Cd", "Cd", "Cd", "Cd", "Cd", "Cd", "Cd", "Cd", "Cd", "Cd", "Cd", "Cd"], "positions_angstrom": [[-2.78, 8.11, 15.422], [-6.012, 2.342, 15.391], [-9.4, -3.348, 15.318], [-4.781, -1.542, 15.317], [-8.066, 4.066, 15.505], [-1.533, 4.038, 15.312], [-2.26, -0.721, 15.301], [-5.634, 4.947, 15.503], [-8.977, -0.687, 15.31], [-6.625, 0.01, 14.548], [-9.856, 5.702, 14.54], [-3.325, 5.721, 14.59], [-0.884, 9.007, 14.101], [-4.191, 3.306, 14.132], [-7.492, -2.445, 14.141], [-8.264, 1.993, 14.171], [-1.627, 1.958, 14.086], [-4.912, 7.71, 14.028], [-0.753, 6.14, 14.1], [-4.079, 0.432, 14.078], [-7.326, 6.162, 14.12], [-3.28, 9.529, 13.316], [-6.605, 3.809, 13.397], [-9.901, -1.916, 13.306], [-5.765, -1.468, 12.715], [-9.047, 4.249, 12.717], [-2.473, 4.251, 12.718], [-1.672, 0.006, 12.701], [-4.996, 5.71, 12.728], [-8.297, 0.008, 12.712], [-2.452, 7.165, 12.722], [-5.759, 1.47, 12.714], [-9.041, -4.259, 12.708], [-9.901, 1.903, 12.059], [-3.3, 1.909, 12.052], [-6.598, 7.625, 12.06], [-4.139, -0.451, 11.384], [-7.426, 5.256, 11.416], [-0.836, 5.263, 11.383], [-1.612, 9.526, 11.385], [-4.936, 3.811, 11.406], [-8.228, -1.914, 11.388], [-4.138, 8.078, 11.396], [-7.438, 2.368, 11.407], [-0.84, 2.359, 11.379], [-6.605, 0.003, 10.708], [0.014, -0.003, 10.703], [-3.305, 5.715, 10.709], [-9.078, 0.476, 10.025], [-2.476, 0.476, 10.025], [-5.777, 6.194, 10.025], [-1.65, 7.624, 10.025], [-4.952, 1.906, 10.025], [-8.253, -3.812, 10.025], [-9.078, 3.335, 10.025], [-2.476, 3.335, 10.025], [-5.777, -2.382, 10.025], [-3.301, -1.906, 9.377], [-6.602, 3.812, 9.377], [-0.0, 3.812, 9.377], [-4.148, 7.191, 8.697], [-7.45, 1.474, 8.697], [-0.848, 1.474, 8.697], [-4.902, -0.002, 8.696], [-8.204, 5.715, 8.696], [-1.602, 5.715, 8.696], [-0.852, 9.965, 8.696], [-4.154, 4.247, 8.696], [-7.455, -1.47, 8.696], [0.0, 7.624, 8.047], [-3.301, 1.906, 8.047], [-6.602, -3.812, 8.047], [-2.395, 8.101, 7.311], [-5.696, 2.384, 7.311], [-8.997, -3.334, 7.311], [-4.992, -1.976, 7.311], [-8.293, 3.741, 7.311], [-1.69, 3.741, 7.311], [-2.518, -0.406, 7.31], [-5.819, 5.311, 7.31], [-9.12, -0.406, 7.31], [-6.602, 0.0, 6.842], [-0.0, 0.0, 6.842], [-3.302, 5.718, 6.842], [-0.715, 9.152, 6.089], [-4.016, 3.434, 6.089], [-7.317, -2.283, 6.089], [-8.223, 1.762, 6.089], [-1.621, 1.762, 6.089], [-4.922, 7.479, 6.089], [-0.966, 6.241, 6.088], [-4.267, 0.524, 6.088], [-7.568, 6.241, 6.088], [-3.302, -1.906, 5.5], [-6.603, 3.812, 5.5], [-0.001, 3.812, 5.5], [-13.133, 7.518, 16.426], [-5.44, 11.632, 17.45], [-13.117, 4.246, 17.846], [-7.301, 9.482, 17.085], [-5.197, 7.622, 16.767], [-12.88, 1.486, 18.546], [-10.169, 9.154, 17.869], [-7.805, 6.575, 16.977], [-5.674, 5.673, 18.619], [-13.229, 10.2, 17.421], [-10.693, 6.245, 17.442], [-8.296, 4.185, 18.483], [-5.623, 14.309, 18.2], [-10.481, 3.299, 16.945], [-8.136, 12.932, 17.094], [-10.819, 11.924, 16.999], [-4.793, 12.77, 20.803], [-7.345, 11.377, 19.739], [-4.883, 9.984, 20.51], [-9.591, 9.983, 20.898], [-7.215, 8.425, 19.803], [-4.809, 7.177, 20.97], [-12.273, 8.598, 19.908], [-9.745, 7.127, 20.223], [-7.353, 5.733, 20.981], [-4.738, 15.62, 20.917], [-12.225, 5.708, 20.303], [-9.798, 4.245, 20.969], [-7.363, 14.068, 20.895], [-12.181, 2.856, 20.963], [-9.843, 12.89, 19.691], [-12.088, 11.333, 20.913], [-13.029, 7.107, 23.583], [-5.602, 11.395, 23.583], [-13.029, 4.248, 23.583], [-8.078, 9.966, 23.583], [-5.602, 8.536, 23.583], [-13.029, 1.389, 23.583], [-10.553, 8.536, 23.583], [-8.078, 7.107, 23.583], [-5.602, 5.677, 23.583], [-13.029, 9.966, 23.583], [-10.553, 5.677, 23.583], [-8.078, 4.248, 23.583], [-5.602, 14.254, 23.583], [-10.553, 2.818, 23.583], [-8.078, 12.824, 23.583], [-10.553, 11.395, 23.583], [-4.776, 12.824, 26.368], [-7.252, 11.395, 26.368], [-4.776, 9.966, 26.368], [-9.728, 9.966, 26.368], [-7.252, 8.536, 26.368], [-4.776, 7.107, 26.368], [-12.204, 8.536, 26.368], [-9.728, 7.107, 26.368], [-7.252, 5.677, 26.368], [-4.776, 15.683, 26.368], [-12.204, 5.677, 26.368], [-9.728, 4.248, 26.368], [-7.252, 14.254, 26.368], [-12.204, 2.818, 26.368], [-9.728, 12.824, 26.368], [-12.204, 11.395, 26.368]]}, "work_of_adhesion_is_capped": "The calculated work to part is larger than the metal's own work of cohesion, so the work of adhesion is the latter. The work to part is the interface's, and a margin of under about 0.1 J/m² doesn't settle which would break first.", "notes_on_the_results": {"known_limit": "The work to part is the strained film's, while the metal's surface energy is the unstrained one. The contact angle, the cap on the work of adhesion and any interface energy therefore mix the two, and may be biased where the strain changes the film's area by over 5%, as it does in this cell. The size of that bias wasn't calculated. ", "warnings": ["The ceramic's top, from which the height is taken, is at its highest V, and 0.22 Å above the bare face's. Of the atoms in its outer 1 Å, 4 of 9 V have risen by 0.11 to 0.22 Å and 2 of 3 Si have sunk by 0.11 Å. The rest have kept their heights within 0.1 Å.", "In every placing that PET-MAD tried, some atom left its layer, so this interface is not abrupt."]}, "run_times": ["search of a film's placings with PET-MAD (160 atoms): 136 s on 16 vCPUs (AMD EPYC).", "r²SCAN+rVV10 relaxation of a slab (160 atoms): 516 s on 60 vCPUs (AMD EPYC).", "r²SCAN+rVV10 relaxation of a slab, 5 runs (64 to 96 atoms): 131 to 2,345 s each on 16 vCPUs (AMD EPYC, Intel Xeon)."]}